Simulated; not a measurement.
{"formula": "Ag2Cu3Cl8", "space_group": "P-1", "property": "effective masses", "method": {"name": "r²SCAN without spin–orbit coupling or phonons, as the bare bands' conductivity masses, averaged over each edge's carriers at 300 K", "program": "The DFT code and BoltzTraP2 26.3.1"}, "notes": ["A carrier's mass is the harmonic mean over directions.", "The distance to the next band is the least at one k-point, among the states within 0.1 eV of the edge.", "The moments are held in their order, which a real crystal may have lost at 300 K. Another order, even of nearly the same energy, can halve or double a heavy mass.", "Values are capped at 50 mₑ. A heavier mass is only rough, and the interpolation's noise can make it far too light.", "The remaining notes are on the crystal's structure and ground state.", "r²SCAN binds monovalent Cu in halides too weakly against divalent Cu and the metal, by 0.3 to 0.5 eV for each Cu atom in our tests against measurement. So it makes the real CuCl, CuBr and CuI unstable, and halides with less Cu too stable.", "r²SCAN can choose the wrong magnetic order, or give one to a crystal that really has none."], "caution": "Some of these results are doubtful; see the notes after them.", "structure": {"cell": {"a": 6.696, "b": 6.748, "c": 7.034, "alpha": 91.23, "beta": 91.91, "gamma": 113.72}, "sites": [["Ag", "2i", 0.4236, 0.7105, 0.1015], ["Cu", "1a", 0, 0, 0], ["Cu", "2i", 0.005, 0.7558, 0.5071], ["Cl", "2i", 0.204, 0.3365, 0.8923], ["Cl", "2i", 0.2211, 0.0862, 0.3942], ["Cl", "2i", 0.2294, 0.5886, 0.4189], ["Cl", "2i", 0.2351, 0.8755, 0.8627]], "relaxed_in": "r²SCAN", "starting_structure": "a calculated one from the Alexandria database"}, "values": {"electron_mass_mₑ": 12, "electron_masses_by_direction_mₑ": {"at 7° from b": 4.3, "at 15° from the normal to the bc plane": "over 50", "at 10° from the normal to the ab plane": "over 50"}, "electron_density_of_states_mass_mₑ": 14, "effective_density_of_conduction_states_at_300_K_per_cm3": 1.3e+21, "distance_to_the_next_conduction_band_of_its_spin_eV": 0.01, "hole_mass_mₑ": 2.1, "hole_masses_by_direction_mₑ": {"at 11° from the normal to the ac plane": 0.98, "at 10° from a": 2.4, "normal to the ab plane": "over 50"}, "hole_density_of_states_mass_mₑ": 4.1, "effective_density_of_valence_states_at_300_K_per_cm3": 2.1e+20, "distance_to_the_next_valence_band_of_its_spin_eV": 0.13}, "ground_state": {"method": "r²SCAN", "program": "dft", "energy_above_hull_meV_per_atom": 27, "magnetic_order": "antiferromagnetic"}, "notes_on_the_results": {"notes": ["Electrons: 4.28 mₑ at 7° from b, 53 at 15° from the normal to the bc plane and 300 at 10° from the normal to the ab plane, with a harmonic mean of 11.7. Their density-of-states mass, with all bands and valleys, is 14.2 mₑ. At the edge's own wavevector, the next band of its spin lies 0.08 eV higher. Among the states within 0.1 eV of the edge, that vertical distance falls to about 0.01 eV.", "Holes: 0.98 mₑ at 11° from the normal to the ac plane, 2.40 at 10° from a and 370 normal to the ab plane, with a harmonic mean of 2.08. Their density-of-states mass, with all bands and valleys, is 4.09 mₑ. At the edge's own wavevector, the next band of its spin lies 0.25 eV lower. Among the states within 0.1 eV of the edge, that vertical distance falls to about 0.13 eV.", "The gap of these bands, 0.29 eV, is well under HSE06's, 1.68, but HSE06 can overstate the gaps of such compounds, so either may be the nearer.", "The magnetic cell is twice as large as the crystal's primitive cell. That folds the bands, so the next band can be the same one, brought from another wavevector.", "The remaining notes are on the crystal's structure and ground state.", "The crystal's relaxation began in space group C2/m with 13 atoms in the primitive cell, and didn't keep that symmetry.", "Without a U, the gap in r²SCAN of a compound with moments on an open d shell can be several times too narrow."], "on_the_method": {"known_error": "We have no test on magnets or on bands as narrow as its electrons', whose masses depend strongly on the functional, and whose real carriers often hop as small polarons."}}, "run_times": {"this_property": ["r²SCAN single point with band energies, 10 runs (26 atoms, 192 k-points, spin-polarised): from 2.3 min to 7.7 min (both of those: bands at 160 k-points) on 16 vCPUs, summing to 42 min.", "BoltzTraP2, band interpolation and Boltzmann transport (26 atoms, 12 bands, 571 irreducible k-points): 6 s on 4 vCPUs (AMD EPYC).", "Together these used 11 vCPU-hours."]}}